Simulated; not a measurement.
{"formula": "GaGe4V20S40", "space_group": "I-4", "property": "refractive index and optical absorption", "method": {"name": "r²SCAN by independent particles, moved to HSE06's gap, without excitons, local fields, phonons or spin–orbit coupling", "program": "dft", "known_error": "We have no test on magnets, and in our tests on 54 other crystals with direct gaps over 1.2 eV, it missed the refractive index measured below the gap by 3% on average."}, "notes": ["HSE06 can open a false gap in a magnetic chalcogenide, pnictide or intermetallic compound of V, Cr, Fe, Co or Ni that is really a metal, or make a real gap far too wide: in one of our tests three times the measured one.", "The onsets share the error of HSE06's gap. In our tests on 44 magnetic insulators of 3d metals, HSE06 missed the measured gap, mostly an edge of absorption, by 0.7 eV on average, and was usually too wide.", "Coordinates of k are in the reciprocal axes of the conventional cell.", "The remaining notes are on the crystal's structure and ground state.", "r²SCAN can choose the wrong magnetic order, or give one to a crystal that really has none."], "caution": "Some of these results are doubtful; see the notes after them.", "structure": {"cell": {"a": 15.483, "c": 9.738}, "sites": [["Ga", "2a", 0, 0, 0], ["Ge", "8g", 0.0982, 0.2995, 0.5001], ["V", "8g", 0.0108, 0.2576, 0.1074], ["V", "8g", 0.0418, 0.9171, 0.395], ["V", "8g", 0.0546, 0.3848, 0.8941], ["V", "8g", 0.1448, 0.2129, 0.8934], ["V", "8g", 0.1594, 0.6871, 0.394], ["S", "8g", 0.0019, 0.7508, 0.8744], ["S", "8g", 0.0089, 0.7557, 0.3679], ["S", "8g", 0.0454, 0.4071, 0.6341], ["S", "8g", 0.0487, 0.4001, 0.1265], ["S", "8g", 0.0516, 0.8979, 0.6288], ["S", "8g", 0.0544, 0.8924, 0.1389], ["S", "8g", 0.1478, 0.7053, 0.1338], ["S", "8g", 0.1509, 0.7004, 0.6275], ["S", "8g", 0.152, 0.1915, 0.6322], ["S", "8g", 0.1507, 0.1985, 0.1255]], "relaxed_in": "r²SCAN", "starting_structure": "a calculated one from the Materials Project"}, "values": {"refractive_index_at_long_wavelengths": 3.46, "electronic_permittivity": 12.0, "refractive_index_at_589_nm": 3.35, "refractive_index_at_589_nm_by_polarisation": {"across c": 3.36, "along c": 3.34}, "birefringence_at_long_wavelengths": 0.094, "birefringence_at_589_nm": 0.021, "abbe_number": null, "onset_of_direct_absorption_at_1_per_μm_eV": 1.09, "onset_above_band_gap_eV": 0.23, "onset_of_direct_absorption_at_10_per_μm_eV": 1.22, "direct_absorption_at_589_nm_per_μm": 15, "efficiency_of_an_ideal_solar_cell_0.5_μm_thick_by_direct_absorption_percent": 23.6}, "ground_state": {"method": "r²SCAN", "program": "dft", "energy_above_hull_meV_per_atom": 3, "magnetic_order": "ferrimagnetic", "kind_of_order_is_decided_in_this_method": false}, "notes_on_the_results": {"notes": ["Every transition is moved up by 0.64 eV, which makes the least direct gap 1.03 eV, as in HSE06. The band gap in HSE06 is 0.87 eV, and without phonons nothing is absorbed between the two. The calculated cell is nearly 5 copies of a smaller one, whose bands it folds together, so the least direct gap here may be an indirect gap of that smaller cell.", "The transition across r²SCAN's least direct gap, at the zone-boundary point k = (1, 0, 0) in this cell's folded zone, is forbidden or nearly so: its Kane energy 2|p|²/m is under 0.01 eV. The first transition at that point whose mean Kane energy is 1 eV or more lies 1.55 eV higher.", "The polarisations' onsets lie close together: their spread, from where one reaches 1 per μm to where all do, is 0.02 eV.", "Up to 8 eV, the mean ε₂, smoothed by 0.1 eV, has peaks of 9.4 at 1.4 eV, 9.5 at 2.5 eV and 11 at 5.0 eV.", "Light of 589 nm lies above the direct gap, so the index there is the real part of a complex one, which we haven't tested and which can change fast with the wavelength. The mean index doesn't rise from 656 nm to 486, where it is 3.37 and 3.19, so it has no Abbe number.", "Sunlight (AM1.5G) offers 52.1 mA/cm² above the band gap of 0.87 eV, of which a film 500 nm thick on a mirror, with no reflection at its front, absorbs 44.6 by direct transitions. With only the radiative loss of a perfect absorber with that gap, a film's efficiency would be 23.6%. That is as uncertain as the absorption near the edge.", "The shift exceeds the gap that it corrects, so the strength of the absorption near the edge is uncertain. Where that absorption is strong, the index is uncertain too, even at long wavelengths. In a magnet one shift for all transitions is crude, and those within an ion's own shell, which colour many such crystals, are missing.", "The remaining notes are on the crystal's structure and ground state.", "The magnetic order is undecided, since the lowest states are too close to rank with confidence.", "Without a U, the gap in r²SCAN of a compound with moments on an open d shell can be several times too narrow."]}, "run_times": {"this_property": ["HSE06 single point with band energies (65 atoms, 2×2×2 k-mesh, bands at 2 k-points, spin-polarised): 4.2 min on 32 vCPUs (Intel Xeon).", "PBEsol+U single point (65 atoms, 3 k-points, spin-polarised): 10 min on 4 vCPUs (Intel Xeon).", "PBEsol+U search for the lowest filling of the orbitals (65 atoms, 3 k-points, spin-polarised, light settings): 5.7 min on 16 vCPUs (AMD EPYC).", "PBEsol+U single point (65 atoms, 3 k-points, spin-polarised): 64 s on 4 vCPUs (Intel Xeon).", "HSE06 single point with band energies, with its SCF unconverged, 2 runs (65 atoms, 2×2×2 k-mesh, bands at 2 k-points, spin-polarised): 24 to 35 min each on 32 vCPUs (Intel Xeon).", "r²SCAN single point with independent-particle optics (65 atoms, 32 k-points, 16-point k-mesh for the optics, 616 bands, k·p interpolation between the k-points, spin-polarised): 9.1 min on 16 vCPUs (Intel Xeon).", "r²SCAN single point with independent-particle optics (65 atoms, 32 k-points, 1 k-point for the optics, 176 empty bands, spin-polarised): 5.0 min on 16 vCPUs (AMD EPYC).", "Together these used 40 vCPU-hours."]}}